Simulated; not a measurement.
{"formula": "Ba2Au", "space_group": "C2/m", "property": "Mössbauer parameters", "of": {"nucleus": "197Au"}, "method": {"name": "r²SCAN+rVV10", "program": "dft", "known_error": "Those of linear gold(I) were 11 to 38% too small, and those of square-planar gold(III) up to 1.9 mm/s off, most of all where the measured one is near zero. These runs use the DFT code's usual PAW data, as the ground state did."}, "notes": ["The hyperfine field rests on the calculated magnetic order, leaves out its orbital and dipolar parts, which can be as large, and isn't given as a value. It has hardly been tested at this nucleus, and may be several times off.", "Spin–orbit coupling is left out, which can move the gradients at and beside Au. In our tests it moved some heavy elements' by next to nothing, and Bi's in Bi₂Se₃ by over half.", "The gradients are those of the magnetic state, whose order, uneven filling of the orbitals or slight distortion can give a site a gradient or an asymmetry that the structure's symmetry forbids.", "The line was fitted to shifts from −1.47 to +2.45 mm/s, so one outside that range may be further off."], "caution": "The crystal's structure or ground state is in some doubt; see the notes after the results.", "values": {"sites": {"Au": {"isomer_shift_mm_per_s": null, "quadrupole_splitting_mm_per_s": -0.78, "Vzz_1e21_V_per_m2": -7.19, "asymmetry": 0.42, "Vzz_axis": "at 80° to its shortest bond (to Ba)", "contact_hyperfine_field_T": null}}}, "structure": {"cell": {"a": 15.364, "b": 4.317, "c": 9.891, "beta": 127.99}, "sites": [["Ba", "4i", 0.0822, 0, 0.407], ["Ba", "4i", 0.3296, 0, 0.922], ["Au", "4i", 0.3801, 0, 0.2996]], "relaxed_in": "r²SCAN+rVV10", "starting_structure": "a calculated one from the Alexandria database"}, "ground_state": {"method": "r²SCAN+rVV10", "program": "dft", "energy_above_hull_meV_per_atom": 5, "magnetic_order": "ferromagnetic", "kind_of_order_is_decided_in_this_method": false}, "notes_on_the_results": {"notes": ["The parameters are for atoms at rest. Velocities are for the γ ray of 77.3 keV. The splitting has the sign of eQVzz, for the ground level's tabulated quadrupole moment Q of +547 mb (Stone, IAEA, INDC(NDS)-0833, 2021).", "At Au the isomer shift comes out as +7.60 mm/s.", "At Au the calculation gives a contact hyperfine field of −9.7 T, counted as positive along the crystal's net spin moment.", "The isomer shift is against a source in Pt, from the density at the nucleus by a straight line that is fitted to the measured shifts of 12 sites. It misses those by nearly a fifth of their range, so the shift isn't given as a value.", "The remaining notes are on the crystal's structure and ground state.", "The magnetic order is undecided, since a rougher run with opposed spins, which are slight within the atomic spheres, ended near or below parallel spins and wasn't followed up. DFT often gives a metal weak moments that the real one lacks, so this one's may not be real."]}, "run_times": {"this_property": ["r²SCAN+rVV10 single point with electric field gradients (6 atoms, 1,728 k-points, spin-polarised): 5.0 min on 16 vCPUs (Intel Xeon).", "r²SCAN+rVV10 single point with electric field gradients on a coarser k-mesh as a check (6 atoms, 800 k-points, spin-polarised): 2.5 min on 16 vCPUs (Intel Xeon).", "Together these used 2.0 vCPU-hours."]}}